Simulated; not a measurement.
{"formula": "Np2O2Te", "space_group": "I4/mmm", "property": "magnetic ordering temperature, exchange couplings and magnons", "method": {"name": "r²SCAN linear response, with a classical Monte Carlo", "program": "The DFT code and UppASD 6.0.2", "known_error": "Our tests had too few crystals with such spins to give its error."}, "notes": ["These values belong to the calculated collinear order, which may well not be the real one, and another order would have others.", "The spins are turned slightly, with all the electrons free to relax, and the energy is mapped on E = −Σ J e·e over pairs of unit vectors, so a positive J favours parallel spins.", "The response is on a k-mesh of 108 points, with 112 empty bands and a smearing of 0.05 eV.", "The Curie–Weiss temperature is much rougher than an ordering temperature, and can have the wrong sign where couplings compete.", "With the same couplings, quantum spins S would have mean-field and Curie–Weiss temperatures (S + 1)/S times as large as these classical ones.", "The remaining notes are on the crystal's structure and ground state.", "A partly filled 5f shell has several states in r²SCAN, and a calculation can end in one that is up to 0.1 eV per atom above the lowest, with another gap and another ranking of the magnetic orders.", "The ground state's moments on neptunium are the spins alone, without the orbital moments that spin–orbit coupling brings. The real moments on neptunium, and their order, may be quite different, or they may vanish.", "r²SCAN puts the filled 5f levels of neptunium too high and the empty ones too low, so the real gap may be much wider than r²SCAN's, as it was by 1.5 to 2 eV in our tests of three dioxides.", "With spin–orbit coupling a gap in r²SCAN is usually too narrow, so it needn't be nearer the real one than the gap without.", "r²SCAN can choose the wrong magnetic order, or give one to a crystal that really has none."], "caution": "Some of these results are doubtful; see the notes after them.", "values": {"neel_temperature_K": null}, "structure": {"cell": {"a": 4.016, "c": 12.9}, "sites": [["Np", "4e", 0, 0, 0.3444], ["O", "4d", 0, 0.5, 0.25], ["Te", "2a", 0, 0, 0]], "relaxed_in": "r²SCAN", "starting_structure": "a calculated one from the Alexandria database"}, "ground_state": {"method": "r²SCAN", "program": "dft", "energy_above_hull_meV_per_atom": 0, "magnetic_order": "antiferromagnetic"}, "notes_on_the_results": {"notes": ["Because of the f moments of Np, none of the figures below is given as a value.", "In this calculation it is an insulator. Its spins are Np 3.97 μB, with what they induce around them. Spin–orbit coupling is left out, and the functional describes the f moments of Np badly, so what follows may be far from the truth.", "The chief couplings in meV, each with the first atom's number of such neighbours and how their spins lie: Np–Np −2.38 (2 at 3.74 Å, opposed), +2.26 (2 at 3.74 Å, parallel), +6.32 (1 at 4.02 Å, parallel), −2.32 (2 at 4.02 Å, parallel), −0.02 (2 at 4.02 Å, opposed), +1.14 (3 at 5.68 Å, 33% opposed), +0.40 (5 at 5.68 Å, opposed), −1.23 (2 at 6.95 Å, opposed), +0.69 (2 at 6.95 Å, opposed), +0.10 (4 at 7.05 Å, parallel), −0.04 (4 at 7.05 Å, opposed).", "All of one atom's couplings add up to: Np +11.5 meV. In such a sum each counts as positive where it favours this order. The model fades them out between 7 and 14 Å, and each sum is of the faded ones, though the chief couplings are given whole. Pairs that the crystal's symmetry relates have different couplings in this order, which no Heisenberg model on a rigid lattice would give. One cause may be that the order strains the cell, so that the pairs' lengths differ from those listed by up to 0.11 Å. The couplings are therefore averaged, and then add up to: Np +5.62 meV. In the model, parallel spins lie 0.26 meV per spin below this order, with the structure held.", "Cooled in UppASD, the model ends in a spiral or canted state, 0.79 meV per spin below this order. That gain is 22.0% of the cooled state's energy. In that state the Np–Np pairs at 4.02 Å that are parallel in this order have a mean cosine of −0.24, and the Np–Np pairs at 5.68 Å that are opposed in this order have a mean cosine of +0.20. That is for the averaged couplings. With those that were calculated, a small turn lowers this order's energy.", "In a classical Monte Carlo (UppASD) the cooled state orders at 2.3 K, against 28 K in mean field. That state isn't the collinear order that was calculated. Couplings from small turns may not hold so far from the calculated order, so they suggest only that turning some spins would lower it. Many other orders have almost the same energy, and the order in which the simulated sample began may only be frozen in, so the Monte Carlo's figure is an upper bound. The Curie–Weiss temperature is +24 K for these classical spins.", "In our tests this response put near neighbours' couplings up to about 4 meV too far in favour of the order that it started from. With couplings as weak as these, that can decide whether the order is stable, and raise its temperature and its magnons' energies and speeds.", "The remaining notes are on the crystal's structure and ground state.", "In its magnetic order, a distortion strains the crystal by up to 0.8% and shifts atoms by up to 0.04 Å, which is averaged out in the structure that is given."]}, "run_times": {"this_property": ["r²SCAN single point (10 atoms, 80 k-points, spin-polarised, light settings): 2.3 min on 4 vCPUs (Intel Xeon).", "r²SCAN single point with exchange couplings (10 atoms, 108 k-points, spin-polarised): 6.5 min on 16 vCPUs (Intel Xeon).", "UppASD, classical Heisenberg Monte Carlo temperature scan with the model's ground state (4 spins and 432 couplings per cell, supercells of some thousands of spins): 64 s on 16 vCPUs (AMD EPYC).", "Together these used 2.2 vCPU-hours."]}}